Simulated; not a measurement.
{"formula": "LaCo3Ga2", "space_group": "P6/mmm", "property": "magnetic ground state among collinear orders", "method": {"name": "r²SCAN", "program": "dft", "known_error": "On metals of V to Ni other than oxides and halides in our tests, it told rightly whether a magnet has a net moment or is an antiferromagnet in 82 of 96, made strong magnets' net moments 14% too large on average, and gave moments to 13 of 22 that have no magnetic order. Its competing phases and elements may have used any of our builds. Put on one zero, their energies agreed within 0.13 meV per atom in nine of ten, but about one magnetic run in fifty ended in another state."}, "notes": ["The moments are spins alone, and a site's is that within a sphere whose radius is about 0.4 of its atom's shortest bond.", "A crystal with this formula and space group has been made, but this one began from another, predicted structure, and needn't have the same arrangement of atoms.", "r²SCAN puts the magnetic metals Cr, Fe and Co too low in energy beside many of their compounds, so one that has been made can seem unstable, most of all where that element is among its competing phases.", "Plain r²SCAN's moments in the antiferromagnetic metals that we tested were about right where the measured ones are large, but 1 to 2 μB too high where those are about 2 μB or less. Plain r²SCAN also gives moments, small or large, to many metals that have no magnetic order."], "caution": "Some of these results are doubtful; see the notes after them.", "structure": {"cell": {"a": 5.379, "c": 3.786}, "sites": [["La", "1a", 0, 0, 0], ["Co", "3g", 0.5, 0, 0.5], ["Ga", "2c", "1/3", "2/3", 0]], "relaxed_in": "r²SCAN", "starting_structure": "a calculated one from the Alexandria database"}, "values": {"magnetic_order": "antiferromagnetic", "kind_of_order_is_decided_in_this_method": true, "net_moment_μB_per_formula_unit": 0.0, "site_moments_μB": {"Co": [1.44, -1.44]}, "list_of_orders": [{"order": "the ground state's order (spins opposed in none of the Co–Co pairs at 2.70 Å, all at 3.80 Å and 2/3 at 4.66 Å)", "energy_meV_per_magnetic_atom": -21}, {"order": "parallel spins", "energy_meV_per_magnetic_atom": 0}, {"order": "spins opposed in 2/3 of the Co–Co pairs at 2.70 Å, none at 3.80 Å and 2/3 at 4.66 Å", "energy_meV_per_magnetic_atom": 18.6}, {"order": "spins opposed in 2/3 of the Co–Co pairs at 2.70 Å, all at 3.80 Å and 4/9 at 4.66 Å", "energy_meV_per_magnetic_atom": 28}]}, "ground_state": {"method": "r²SCAN", "program": "dft", "energy_above_hull_meV_per_atom": 176}, "notes_on_the_results": {"notes": ["By their coarse meshes of k-points, the list's energies can be several meV off.", "Another structure of this formula, one built by analogy with a form of CeCo₃Ga₂, in space group P-62m, lies 29 meV per atom below the crystal.", "Spins are parallel out to 2.69 Å, and opposed in all of the Co–Co pairs at 3.79 Å and in 2/3 at 4.65 Å. The spins form alternating (001) layers, 3.8 Å apart.", "This is the lowest state found from nine collinear starts. The list's distances and energies, per Co, are from rougher runs with fewer k-points, on the structure relaxed from parallel spins. With the two compared states relaxed and with the full k-points, this state lies 22 meV per Co below parallel spins. The list leaves out further states, from +33 up."]}}